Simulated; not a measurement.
{"formula": "Lu4Zn5Ge6", "space_group": "Cmc2_1", "property": "orbital make-up of the electronic states", "method": {"name": "r²SCAN, with Löwdin's projections of the states", "program": "our DFT code", "known_error": "In our tests on 61 crystals, our DFT code and VASP agreed within 0.05 eV on a centre and 1 point on a share nine times in ten, but another choice of orbitals often changes a share by 10 to 60% of itself, and typically moves a centre by 0.1 eV, or by 0.3 for an early metal's d and 0.7 for a metal's p."}, "notes": ["Our DFT code projects the states on free atoms' orbitals, made orthogonal by Löwdin's method, and our own script averages over energy, so counts and shares are approximate.", "A shell's centre is the mean energy of the middle 80% of its filled states, over all its element's atoms, and its marks are the means around their 10% and 90% points. Its count includes its share of the bonds, so a formally empty shell has one too.", "In our tests against measurement (in arXiv:1505.05245 and arXiv:2007.11150), r²SCAN put the d states of Zn and Cd 1.6 to 3.2 eV too high.", "Energies are from the Fermi level, and states are counted down to −12 eV, or −17 for Lu 5d, Zn 3d, Ge 4s and Ge 4p. A shell may have gaps between its marks, so its centre is a mean and needn't be a level. Weight in a distant band can pull a mark far out, and the centre too.", "Densities of states are of both spins, and are converged to about 5%, except beside narrow peaks and in dips. Those at the Fermi level are averaged over about 0.1 eV, so beside a steep edge they take in its tail.", "The rest of the states lies in shells that aren't named, such as most elements' outer s, or in no orbital, as between the atoms. Most metals' empty p shells aren't projected on, so their neighbours' counts and shares take in part of that weight.", "The d shell of Lu is wide enough to take in part of the neighbours' states, so its weight in the filled states and at the Fermi level can be too high.", "r²SCAN puts Lu's filled 4f levels too high, so their centre is too shallow.", "These states are calculated without spin–orbit coupling, which would split Lu 4f."], "caution": "The crystal's structure or ground state is in some doubt; see the notes after the results.", "structure": {"cell": {"a": 4.153, "b": 18.239, "c": 15.023}, "sites": [["Lu", "4a", 0, 0.0157, 0], ["Lu", "4a", 0, 0.032, 0.263], ["Lu", "4a", 0, 0.1678, 0.8034], ["Lu", "4a", 0, 0.1751, 0.4438], ["Zn", "4a", 0, 0.151, 0.1262], ["Zn", "4a", 0, 0.3002, 0.1241], ["Zn", "4a", 0, 0.3453, 0.7714], ["Zn", "4a", 0, 0.35, 0.4812], ["Zn", "4a", 0, 0.4344, 0.1847], ["Ge", "4a", 0, 0.1139, 0.6168], ["Ge", "4a", 0, 0.2238, 0.985], ["Ge", "4a", 0, 0.2283, 0.2655], ["Ge", "4a", 0, 0.4307, 0.9057], ["Ge", "4a", 0, 0.4344, 0.6282], ["Ge", "4a", 0, 0.4395, 0.3538]], "relaxed_in": "r²SCAN", "starting_structure": "a measured one from the Crystallography Open Database"}, "values": {"filled_shells": {"Lu 5d": {"electrons_per_atom": 2.3, "centre_eV": -3.52, "lower_mark_eV": -9.3, "upper_mark_eV": -1.1}, "Lu 4f": {"electrons_per_atom": 14.0, "centre_eV": -5.66, "lower_mark_eV": -5.8, "upper_mark_eV": -5.5}, "Zn 3d": {"electrons_per_atom": 9.9, "centre_eV": -8.18, "lower_mark_eV": -8.6, "upper_mark_eV": -7.8}, "Ge 4s": {"electrons_per_atom": 1.4, "centre_eV": -9.38, "lower_mark_eV": -11.2, "upper_mark_eV": -4.6}, "Ge 4p": {"electrons_per_atom": 3.5, "centre_eV": -3.34, "lower_mark_eV": -6.9, "upper_mark_eV": -1.3}}, "states_at_the_fermi_level_per_eV_per_atom": 0.07, "mean_states_per_eV_per_atom_in_ranges_from_the_fermi_level": {"−1.5 to 0 eV": 0.22, "−0.3 to 0 eV": 0.064, "0 to 0.3 eV": 0.14, "0 to 1.5 eV": 0.36}, "shares_at_the_fermi_level_percent": {"Ge 4p": 44, "Lu 5d": 38, "Ge 4s": 4, "Zn 3d": 2, "the rest": 13}, "states_at_the_fermi_level_per_eV_per_atom_of_its_element": {"Lu 5d": 0.099, "Lu 4f": 0.001, "Zn 3d": 0.004, "Ge 4s": 0.007, "Ge 4p": 0.076}}, "ground_state": {"method": "r²SCAN", "program": "our DFT code", "energy_above_hull_meV_per_atom": 0, "magnetic_order": "none"}, "notes_on_the_results": {"notes": ["Within 1.5 eV of the Fermi level the density of states, per eV and atom and averaged over about 0.1 eV, is highest (0.47) at the upper end of that range. Within 1.5 eV of the Fermi level it is lowest (0.058) at −0.05 eV.", "The remaining notes are on the crystal's structure and ground state.", "The ground state's bands, in r²SCAN, touch or overlap only slightly, and that functional can close a real gap."]}, "run_times": {"this_property": ["Our DFT code, r²SCAN single point with density of states (30 atoms, 243 k-points, 1,280-point k-mesh for the density of states): 30 min on 16 vCPUs (Intel Xeon)."]}}